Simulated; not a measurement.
{"formula": "LaScIn", "space_group": "P4/nmm", "property": "magnetic moments under pressure", "method": {"name": "r²SCAN, from cells of slightly less and more volume with the shape and atoms relaxed, at 0 K", "program": "dft", "known_error": "In our tests of r²SCAN on three strongly magnetic metals, the net moment's fall with pressure was within 12% of the measured one in two of them, but three times too small in YFe₂, and in 29 crystals whose d ln m/d ln V was 1 or more, another meta-GGA found no magnetic order in half, and typically differed by a factor of two in the rest."}, "notes": ["The remaining notes are on the crystal's structure and ground state.", "r²SCAN can give a metal moments that are too large, or that the real one lacks, and can choose the wrong order."], "values": {"log_moment_slope_with_log_volume": 0.4, "hydrostatic_bulk_modulus_GPa": 50.3}, "structure": {"origin_choice": 2, "cell": {"a": 4.77, "c": 7.949}, "sites": [["La", "2c", 0.25, 0.25, 0.3452], ["Sc", "2a", 0.75, 0.25, 0], ["In", "2c", 0.25, 0.25, 0.7678]], "relaxed_in": "r²SCAN", "starting_structure": "a calculated one from the Alexandria database"}, "ground_state": {"method": "r²SCAN", "program": "dft", "energy_above_hull_meV_per_atom": 6, "magnetic_order": "ferromagnetic"}, "notes_on_the_results": {"notes": ["With 2% less and more volume (steps of 0.02 in ln V), and the shape and atoms relaxed, in the same magnetic order, the pressure changes by +1.05 and −0.97 GPa, which is a bulk modulus of 50.3 GPa. Each 1% of volume changes a by 0.42% and c by 0.16%.", "The integral of the spin density's size, which is 0.47 μB per atom, changes by −0.75% when squeezed and by +0.85% when stretched, so d ln m/d ln V is 0.40. The net moment changes by +0.008 and −0.008 μB per formula unit."]}, "run_times": {"this_property": ["r²SCAN relaxation in a fixed cell, 7 runs (6 atoms, 512 k-points, spin-polarised): from 8 s (1 step) to 36 s (2 steps) on 16 vCPUs, summing to 2.7 min."]}}